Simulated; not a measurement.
{"formula": "Cs2KCrBr6", "space_group": "Fm-3m", "property": "electric field gradients and quadrupole couplings", "method": {"name": "r²SCAN+U+rVV10 (U = 1 eV on Cr)", "program": "dft", "known_error": "In our tests on 74 crystals, none a known magnet or with a U, 83 quadrupole couplings lay typically 10% from the measured ones, but small ones can be far off, and in four salts with nearly degenerate d orbitals Fe's Mössbauer splittings were mostly 1.6 to 3 times too large."}, "notes": ["The gradients are for atoms at rest. Vzz is the tensor's principal value of largest size. A coupling is the size of eQVzz/h, for the isotope's tabulated quadrupole moment Q (Stone, IAEA, INDC(NDS)-0833, 2021).", "The gradients are those of the magnetic state, whose order, uneven filling of the orbitals or slight distortion can give a site a gradient or an asymmetry that the structure's symmetry forbids. Where it makes a site's atoms differ, the largest is given. An NQR line leaves out the hyperfine field of that order, which would split it.", "The remaining notes are on the crystal's structure and ground state.", "In our tests on five chlorides and bromides, the gap in r²SCAN with a U was up to 1.5 eV too narrow.", "r²SCAN+U+rVV10 can choose the wrong magnetic order, or give one to a crystal that really has none."], "structure": {"cell": {"a": 11.133}, "sites": [["Cs", "8c", 0.25, 0.25, 0.25], ["K", "4a", 0, 0, 0], ["Cr", "4b", 0.5, 0.5, 0.5], ["Br", "24e", 0.2744, 0, 0]], "relaxed_in": "r²SCAN+U+rVV10 (U = 1 eV on Cr)", "starting_structure": "a calculated one from the Alexandria database"}, "values": {"sites": {"Cs": {"Vzz_1e21_V_per_m2": 0.0}, "K": {"Vzz_1e21_V_per_m2": 0.0}, "Cr": {"Vzz_1e21_V_per_m2": 0.0}, "Br": {"Vzz_1e21_V_per_m2": 24.7, "asymmetry": 0.0, "Vzz_axis": "along ⟨100⟩ (towards a neighbouring Cr)", "isotope": "79Br", "quadrupole_coupling_size_MHz": 185, "highest_NQR_line_MHz": 92.3}}}, "ground_state": {"method": "r²SCAN+U+rVV10", "program": "dft", "energy_above_hull_meV_per_atom": 20, "magnetic_order": "antiferromagnetic"}, "notes_on_the_results": {"notes": ["Among the atoms of Br, Vzz lies along 3 different directions.", "By Löwdin's projections, Br's p orbital along the axis of Vzz holds 1.70 electrons, and the two across it 1.89 each on average. These counts move charge from anions to cations, so they compare only between sites with like neighbours, and to about 0.03 electron. In our tests an imbalance of under 0.2 electron followed the gradient poorly.", "The remaining notes are on the crystal's structure and ground state.", "The spins lie 7.9 Å or more apart and hardly couple, so they would be paramagnetic at all but the lowest temperatures."]}, "run_times": {"this_property": ["r²SCAN+U+rVV10 single point with electric field gradients (20 atoms, 64 k-points, spin-polarised): 29 s on 16 vCPUs (Intel Xeon).", "r²SCAN+U+rVV10 single point (20 atoms, 64 k-points, spin-polarised): 37 s on 16 vCPUs (Intel Xeon).", "Together these used 18 vCPU-minutes."]}}